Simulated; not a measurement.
{"formula": "Cu5AuGe", "space_group": "Cmmm", "property": "orbital make-up of the electronic states", "method": {"name": "r²SCAN, with Löwdin's projections of the states", "program": "our DFT code", "known_error": "In our tests on 61 crystals, our DFT code and VASP agreed within 0.05 eV on a centre and 1 point on a share nine times in ten, but another choice of orbitals often changes a share by 10 to 60% of itself, and typically moves a centre by 0.1 eV, or by 0.3 for an early metal's d and 0.7 for a metal's p."}, "notes": ["Our DFT code projects the states on free atoms' orbitals, made orthogonal by Löwdin's method, and our own script averages over energy, so counts and shares are approximate.", "A shell's centre is the mean energy of the middle 80% of its filled states, over all its element's atoms, and its marks are the means around their 10% and 90% points. Its count includes its share of the bonds, so a formally empty shell has one too.", "Energies are from the Fermi level, and states are counted down to −12 eV, or −17 for Ge 4s and Ge 4p. A shell may have gaps between its marks, so its centre is a mean and needn't be a level. Weight in a distant band can pull a mark far out, and the centre too.", "Densities of states are of both spins, and are converged to about 5%, except beside narrow peaks and in dips. Those at the Fermi level are averaged over about 0.1 eV, so beside a steep edge they take in its tail.", "The rest of the states lies in shells that aren't named, such as most elements' outer s, or in no orbital, as between the atoms. Most metals' empty p shells aren't projected on, so their neighbours' counts and shares take in part of that weight.", "These states are calculated without spin–orbit coupling, which would split Au 5d."], "structure": {"cell": {"a": 5.046, "b": 7.401, "c": 5.238}, "sites": [["Cu", "2a", 0, 0, 0], ["Cu", "8m", 0.25, 0.25, 0.2451], ["Au", "2d", 0, 0, 0.5], ["Ge", "2b", 0.5, 0, 0]], "relaxed_in": "r²SCAN", "starting_structure": "a calculated one from the Alexandria database"}, "values": {"filled_shells": {"Cu 3d": {"electrons_per_atom": 9.8, "centre_eV": -2.98, "lower_mark_eV": -4.6, "upper_mark_eV": -1.9}, "Au 5d": {"electrons_per_atom": 9.7, "centre_eV": -4.86, "lower_mark_eV": -6.1, "upper_mark_eV": -2.3}, "Ge 4s": {"electrons_per_atom": 1.6, "centre_eV": -8.84, "lower_mark_eV": -10.9, "upper_mark_eV": -1.8}, "Ge 4p": {"electrons_per_atom": 3.3, "centre_eV": -3.82, "lower_mark_eV": -6.9, "upper_mark_eV": -0.4}}, "states_at_the_fermi_level_per_eV_per_atom": 0.36, "mean_states_per_eV_per_atom_in_ranges_from_the_fermi_level": {"−1.5 to 0 eV": 0.41, "−0.3 to 0 eV": 0.37, "0 to 0.3 eV": 0.29, "0 to 1.5 eV": 0.26}, "shares_at_the_fermi_level_percent": {"Ge 4p": 31, "Cu 3d": 28, "Au 5d": 4, "Ge 4s": 2, "the rest": 35}, "states_at_the_fermi_level_per_eV_per_atom_of_its_element": {"Cu 3d": 0.14, "Au 5d": 0.098, "Ge 4s": 0.05, "Ge 4p": 0.79}}, "ground_state": {"method": "r²SCAN", "program": "our DFT code", "energy_above_hull_meV_per_atom": 103, "magnetic_order": "none"}, "notes_on_the_results": {"notes": ["Within 1.5 eV of the Fermi level the density of states, per eV and atom and averaged over about 0.1 eV, is highest (0.52) at the lower end of that range. Within 1.5 eV of the Fermi level it is lowest (0.18) at +1.40 eV."]}, "run_times": {"this_property": ["Our DFT code, r²SCAN single point with density of states (7 atoms, 567 k-points, 3,328-point k-mesh for the density of states): 32 s on 16 vCPUs (Intel Xeon)."]}}